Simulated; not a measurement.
{"formula": "BaAu2SnSeS3", "space_group": "P1", "property": "Mössbauer parameters", "of": {"nucleus": "197Au"}, "method": {"name": "r²SCAN+rVV10", "program": "dft", "known_error": "Those of linear gold(I) were 11 to 38% too small, and those of square-planar gold(III) up to 1.9 mm/s off, most of all where the measured one is near zero."}, "notes": ["Spin–orbit coupling is left out, which can move the gradients at and beside Au and Sn. In our tests it moved some heavy elements' by next to nothing, and Bi's in Bi₂Se₃ by over half."], "caution": "The crystal's structure or ground state is in some doubt; see the notes after the results.", "values": {"sites": {"Au1": {"isomer_shift_mm_per_s": null, "quadrupole_splitting_mm_per_s": -4.82, "Vzz_1e21_V_per_m2": -45.5, "asymmetry": 0.04, "Vzz_axis": "towards a neighbouring S"}, "Au2": {"isomer_shift_mm_per_s": null, "quadrupole_splitting_mm_per_s": -4.76, "Vzz_1e21_V_per_m2": -44.8, "asymmetry": 0.05, "Vzz_axis": "along its bonds to S and Se"}}}, "structure": {"cell": {"a": 6.552, "b": 6.53, "c": 6.57, "alpha": 119.42, "beta": 102.71, "gamma": 105.9}, "sites": [["Ba", "1a", 0, 0, 0], ["Au", "1a", 0.3228, 0.504, 0.8239], ["Au", "1a", 0.6934, 0.4989, 0.1655], ["Sn", "1a", 0.5023, 0.0072, 0.497], ["Se", "1a", 0.5038, 0.6004, 0.4594], ["S", "1a", 0.1531, 0.0456, 0.5383], ["S", "1a", 0.496, 0.9617, 0.1053], ["S", "1a", 0.8568, 0.3851, 0.8709]], "relaxed_in": "r²SCAN+rVV10", "starting_structure": "a calculated one from the Open Quantum Materials Database"}, "ground_state": {"method": "r²SCAN+rVV10", "program": "dft", "energy_above_hull_meV_per_atom": 32, "magnetic_order": "none"}, "notes_on_the_results": {"notes": ["The parameters are for atoms at rest. Velocities are for the γ ray of 77.3 keV. The splitting has the sign of eQVzz, for the ground level's tabulated quadrupole moment Q of +547 mb (Stone, IAEA, INDC(NDS)-0833, 2021). A site's number counts its element's sites in the structure's order.", "At Au1 the isomer shift comes out as +1.70 mm/s.", "At Au2 the isomer shift comes out as +1.86 mm/s.", "By Löwdin's projections in the DFT code, Au1's d orbitals hold 9.69 electrons, and dxy + dx²−y² − (dxz + dyz)/2 − dz² is +0.21, with z along the axis of Vzz; Au2's d orbitals hold 9.70 electrons, and dxy + dx²−y² − (dxz + dyz)/2 − dz² is +0.20, with z along the axis of Vzz. These counts move charge from anions to cations, so they compare only between sites with like neighbours, and to about 0.03 electron. A positive imbalance makes Vzz more positive, but uneven p orbitals, which aren't counted, often outweigh it.", "The isomer shift is against a source in Pt, from the density at the nucleus by a straight line that is fitted to the measured shifts of 12 sites. It misses those by nearly a fifth of their range, so the shift isn't given as a value.", "The remaining notes are on the crystal's structure and ground state.", "At its size, the gap in r²SCAN+rVV10 is typically 20 to 40% too narrow, by our tests, and can be under half the real one."]}, "run_times": {"this_property": ["r²SCAN+rVV10 single point with electric field gradients (8 atoms, 6×6×6 k-mesh): 1.8 min on 4 vCPUs (Intel Xeon).", "r²SCAN+rVV10 single point (8 atoms, 6×6×6 k-mesh): 20 s on 16 vCPUs (AMD EPYC).", "Together these used 13 vCPU-minutes."]}}